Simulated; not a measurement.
{"property": "formation energy and charge levels of a defect in a 2D semiconductor or insulator", "host": "monolayer ZrS₂ (1T)", "formula": "ZrS2", "defect": "Bi on a site of S", "symbol": "Bi_S", "series": ["Atoms on a site of S, in monolayer ZrS₂, with what is put in changing", "Monolayers with Bi on the site of an anion, with the host changing"], "method": "Plane-wave PAW DFT in our DFT code, on a free-standing monolayer that repeats only in its plane, with no symmetry and no vibrations. r²SCAN+rVV10 made 66 rough relaxations in a cell of 36 sites at one k-point, from different sites, remade bonds, random moves and net spins, and from the lowest neutral shapes among 120 relaxations in a learned potential. The search had no starts from the learned potential PET-MAD. In 3,051 other cases its starts gave a neutral form over 0.1 eV (4% of a typical gap) below the other first starts' in 1.0%, and such a form of another defect in 2.4%. That test covered only neutral states. r²SCAN+rVV10 relaxed the lowest few at each charge in the main cell of 108 sites at Γ, and HSE06, which has no dispersion here, relaxed the lowest few of those, and each charge's shape at the next. r²SCAN+rVV10 also tried HSE06's lowest. rev-vdW-DF2 relaxed only r²SCAN+rVV10's lowest, or failing that HSE06's. Each of these three functionals has its own lattice, which is held. Forces were brought under 0.025 eV/Å. The charges from −2 to +2 were tried. The screened hybrid is a single point on HSE06's structure. It is r²SCAN with a share of exact exchange that follows the sheet's calculated screening, from 9% at short range to 100% at long range. Spin–orbit coupling is only in the values that name it, which are single points with any moment along the normal. Each listed charge's lowest state in the main cell was tested by our DFT code's search for lower electronic states. A charged cell is corrected to a lone defect by our own form of the dielectric-slab correction (after Komsa and others, Phys. Rev. X 4, 031044), with r²SCAN+rVV10's static polarisabilities and the far atoms' potentials.", "lab_check_and_known_error": "This kind missed its lab check for levels, sites and ionisation energies, and passed it for the type of doping. The levels were measured by tunnelling in Mo and W dichalcogenides on substrates, while these sheets are free, and are themselves uncertain by 0.1 to 0.35 eV. With spin–orbit shifts added, HSE06's one-electron levels missed 21 measured depths by 0.30 eV on average (14% of the gap, against a mark of 10%), mostly by being shallower, and ordered 87% of clearly different pairs rightly. Its charge transition levels missed 12 by 0.29 eV (15%), the screened hybrid's by 0.27 (14%), and both ordered only 55% rightly. HSE06 had the measured type of doping in 24 of 26 cases, and the site, shape or spin in 10 of 14, some of them measured on thicker crystals, and two hosts' ionisation energies missed by 3% on average. Before doubtful measurements were set aside those were 25 of 29, 10 of 15 and, for three hosts, 6%. No formation energy was checked against a measurement. In r²SCAN+rVV10, and mostly in Mo and W dichalcogenides, a cell about twice as large moved formation energies and levels by 0.02 eV on average (under 1% of the mean energy or gap), though a shallow carrier's can move by 0.2. In that functional VASP repeated 49 formation energies to 0.02 eV on average (0.7% of their mean size), and 99 levels to under 0.01 eV (0.3% of the gap). In 59 cases from across this kind, a search with three times the starts found an HSE06 state that was over 0.1 eV lower (4% of a typical gap) at 10 of 195 charges, by up to 0.85 eV, though at none in a Mo or W dichalcogenide.", "definitions": "A defect counts as named while its guests stay near their sites and no other atom leaves its own by most of a bond. Other defects of the same atoms, such as swaps, weren't searched in full. Charge transition levels are thermodynamic, between the lowest shapes and spins found at each charge, and include the weakly screened energy of charging a sheet in vacuum. Of the band gaps, only the screened hybrid's and G₀W₀'s have that energy too, so a level just beyond another method's edge (a negative depth) can be inside a free sheet's gap. The screened hybrid's depths can be a few tenths of an eV too large, as its gap is mostly wider than G₀W₀'s and lacks spin–orbit coupling. A substrate or a dielectric would narrow the gap, and make donors and acceptors shallower. A carrier spreads over the cell if its mean weight on the outer half of the atoms is over 60% of that on all. A charge that is only such a carrier isn't counted, and a method that doesn't hold a charge has no value for its levels. A defect that is positive at mid-gap acts as a donor, and one that is negative as an acceptor, while a neutral one may still be a deep trap. There two charges are given where a level lies within 0.1 eV, and a neutral defect's spread carrier counts as given up. The screening length is 2π times the in-plane polarisability. One-electron levels are Kohn–Sham eigenvalues above that method's valence band, aligned by the far atoms with no charge correction. They're among the ten bands on either side of the last filled one, less those that spread over the cell. Without spin or spin–orbit coupling each holds two electrons. HSE06's solid reservoirs have r²SCAN+rVV10's cells, which are scaled to its own minimum unless they hold layers, chains or molecules. In a limit that is rich in one of the host's elements, the monolayer sets the other's, and no further compound is considered. A method in which the monolayer is unstable against its elements has no such limits. Heights count from the bent sheet, and nearest atoms are in Å from the defect's middle, with z along the normal. Moments are Hirshfeld's. A small v is a vacancy.", "notes": ["Bi_S(+1) ended with other moments in r²SCAN+rVV10 with spin–orbit coupling than it started with.", "At the charge -2, r²SCAN+rVV10 didn't hold a further electron at the defect.", "The charge +3 wasn't tried, and may be stable too."], "host_values": {"lattice_constants_Å": {"HSE06": [3.678], "r²SCAN+rVV10": [3.678], "rev-vdW-DF2": [3.664]}, "bonds_in_HSE06_Å": {"Zr–S": [2.56]}, "band_gap_eV": {"HSE06": 2.05, "screened hybrid": 2.86, "r²SCAN+rVV10": 1.54, "rev-vdW-DF2": 1.14, "r²SCAN+rVV10 with spin–orbit coupling": 1.49, "G₀W₀ from r²SCAN, on HSE06's structure": 2.77}, "valence_band_from_the_vacuum_eV": {"HSE06": -7.11, "screened hybrid": -7.51, "r²SCAN+rVV10": -6.8, "rev-vdW-DF2": -6.59, "r²SCAN+rVV10 with spin–orbit coupling": -6.76}, "static_screening_length_in_r²SCAN+rVV10_Å": 122.3, "carriers_trapped_by_the_perfect_sheet": {"about": "In the same cells and methods, the sheet with no defect was searched for a pair of holes or of electrons that traps itself, from joined atoms and broken bonds, and in HSE06 for a single carrier, from a few distortions. A positive depth means that they are lower trapped than in the band, and a negative one that the state is metastable. No barrier to trapping was calculated, and none of this was checked against a measurement.", "states": [{"carriers": "two holes", "structure_in_HSE06": "Of the host's atoms, these have drawn together: S–S from 3.68 to 2.08 Å. Of the host's atoms, these have drawn apart: S–Zr from 2.56 to 3.67 Å (×2). The sheet bends by 0.3 Å across the cell.", "transition": "(+2/0)", "above_the_valence_band_eV": {"HSE06": -0.04, "screened hybrid": 0.24, "r²SCAN+rVV10": -0.44}}]}, "formation_energy_eV_per_formula_unit": {"HSE06": -5.29, "r²SCAN+rVV10": -5.19, "rev-vdW-DF2": -4.7}}, "formation_energy_when_neutral_eV": {"from solid Bi (R-3m) and α-S": {"HSE06": 3.43, "r²SCAN+rVV10": 3.44, "rev-vdW-DF2": 3.19}, "on the two limits": "They are lower bounds, since a guest's own compounds with the host's elements may form first, which can raise them by several eV.", "Zr-rich, with Bi from solid Bi (R-3m)": {"HSE06": 0.79, "r²SCAN+rVV10": 0.85, "rev-vdW-DF2": 0.84}, "S-rich, with Bi from solid Bi (R-3m)": {"HSE06": 3.43, "r²SCAN+rVV10": 3.44, "rev-vdW-DF2": 3.19}}, "charge_with_the_Fermi_level_at_mid_gap": {"HSE06": "+2 or +1", "screened hybrid": "+1", "r²SCAN+rVV10": "+1", "rev-vdW-DF2": "+2 or +1"}, "charges_stable_within_the_gap": {"HSE06": [2, 1, 0, -1], "screened hybrid": [2, 1, 0, -1]}, "charge_transition_levels": [{"transition": "(+2/+1)", "from_the_vacuum_eV": {"HSE06": -6.1, "screened hybrid": -6.21, "r²SCAN+rVV10": -6.18, "rev-vdW-DF2": -6.11, "r²SCAN+rVV10 with spin–orbit coupling": -6.24}, "above_the_valence_band_eV": {"HSE06": 1.01, "screened hybrid": 1.29, "r²SCAN+rVV10": 0.62, "rev-vdW-DF2": 0.48, "r²SCAN+rVV10 with spin–orbit coupling": 0.51}, "below_the_conduction_band_eV": {"HSE06": 1.04, "screened hybrid": 1.56, "r²SCAN+rVV10": 0.92, "rev-vdW-DF2": 0.65, "r²SCAN+rVV10 with spin–orbit coupling": 0.98}}, {"transition": "(+1/0)", "from_the_vacuum_eV": {"HSE06": -5.7, "screened hybrid": -5.71, "r²SCAN+rVV10": -5.71, "rev-vdW-DF2": -5.8, "r²SCAN+rVV10 with spin–orbit coupling": -5.71}, "above_the_valence_band_eV": {"HSE06": 1.41, "screened hybrid": 1.79, "r²SCAN+rVV10": 1.09, "rev-vdW-DF2": 0.79, "r²SCAN+rVV10 with spin–orbit coupling": 1.05}, "below_the_conduction_band_eV": {"HSE06": 0.64, "screened hybrid": 1.06, "r²SCAN+rVV10": 0.44, "rev-vdW-DF2": 0.34, "r²SCAN+rVV10 with spin–orbit coupling": 0.45}}, {"transition": "(0/-1)", "from_the_vacuum_eV": {"HSE06": -5.45, "screened hybrid": -5.48, "r²SCAN+rVV10": -5.45, "rev-vdW-DF2": -5.51, "r²SCAN+rVV10 with spin–orbit coupling": -5.33}, "above_the_valence_band_eV": {"HSE06": 1.66, "screened hybrid": 2.03, "r²SCAN+rVV10": 1.35, "rev-vdW-DF2": 1.08, "r²SCAN+rVV10 with spin–orbit coupling": 1.43}, "below_the_conduction_band_eV": {"HSE06": 0.39, "screened hybrid": 0.83, "r²SCAN+rVV10": 0.18, "rev-vdW-DF2": 0.06, "r²SCAN+rVV10 with spin–orbit coupling": 0.06}}], "agreement_of_the_methods": "HSE06, r²SCAN+rVV10 and rev-vdW-DF2 agree on the sign of the formation energy from the elements, and span 0.25 eV, or 7% of the largest. HSE06, screened hybrid, r²SCAN+rVV10 and rev-vdW-DF2 agree on its charge at mid-gap, though a level lies close to there. From the vacuum, the 4 functionals' (+2/+1) levels span 0.11 eV, or 5% of HSE06's gap. From the vacuum, the 4 functionals' (+1/0) levels span 0.10 eV, or 5% of HSE06's gap. From the vacuum, the 4 functionals' (0/-1) levels span 0.06 eV, or 3% of HSE06's gap.", "states": [{"charge": 2, "method": "HSE06", "net_spin_μB": 1, "structure": "One Bi lies 0.86 Å outwards and 0.88 Å sideways from a site of S, with 1 S at 2.64 Å and 2 Zr at 3.17 and 3.37 Å. From it, that site's other neighbours are 1 Zr at 4.01 Å. The sheet bends by 0.4 Å across the cell.", "largest_moments_μB": ["Bi 0.54", "S 0.08", "Zr 0.07", "S 0.06"], "Bader_charges_e": ["Bi +0.29"], "one_electron_levels_in_the_gap_eV": {"HSE06": ["0.04: up, filled, 41% on S, 40% on Bi, 19% on Zr", "0.99: up, filled, 45% on Bi, 36% on S, 19% on Zr", "0.22: down, filled, 46% on Bi, 31% on S, 23% on Zr", "1.98: down, empty, 47% on Zr, 36% on S, 18% on Bi"], "r²SCAN+rVV10 with spin–orbit coupling": ["0.91: filled", "1.38: empty"]}, "charge_correction_eV": 1.88, "nearest_atoms": ["Bi 0.28 -0.34 1.95", "S 1.44 -2.56 1.09", "Zr 1.69 1.46 -0.52", "Zr -2.31 1.51 -0.49", "Zr -0.30 -1.90 -0.75", "S 3.34 0.31 1.09", "S -2.01 -2.73 1.02", "S -2.07 3.35 1.21", "S 1.53 3.35 1.18", "S -3.81 0.33 1.14", "S -0.29 2.46 -1.70", "S -2.17 -0.66 -1.83", "S 1.61 -0.69 -1.88"]}, {"charge": 1, "method": "HSE06", "net_spin_μB": 2, "structure": "One Bi lies 0.76 Å outwards from a site of S, with 3 Zr at 3.25 Å. The sheet bends by 0.2 Å across the cell.", "largest_moments_μB": ["Bi 1.07", "Zr 0.10", "Zr 0.10", "Zr 0.10", "S 0.05", "S 0.05", "S 0.05"], "Bader_charges_e": ["Bi -0.13"], "one_electron_levels_in_the_gap_eV": {"HSE06": ["0.77 (×2): up, filled, 42% on Bi, 39% on S, 18% on Zr", "0.41: down, filled, 52% on Bi, 25% on S, 23% on Zr", "1.99 (×2): down, empty, 43% on Zr, 31% on S, 26% on Bi"], "r²SCAN+rVV10 with spin–orbit coupling": ["0.86: filled", "0.90: filled", "1.37 (×2): empty"]}, "charge_correction_eV": 0.48, "nearest_atoms": ["Bi 0.00 0.00 1.98", "Zr 0.00 -2.22 -0.39", "Zr -1.93 1.11 -0.39", "Zr 1.92 1.11 -0.39", "S -1.78 -3.09 1.24", "S -3.57 0.01 1.24", "S -1.79 3.09 1.24", "S 1.78 -3.09 1.24", "S 3.57 0.01 1.24", "S 1.79 3.09 1.24", "S -1.85 -1.07 -1.67", "S 1.85 -1.07 -1.67", "S 0.00 2.14 -1.68"], "next_states_found": [{"higher_by_eV": {"HSE06": 0.06}, "net_spin_μB": 0, "structure": "One Bi lies 0.75 Å outwards and 0.69 Å sideways from a site of S, with 1 S at 2.71 Å and 3 Zr at 3.08, 3.13 and 3.73 Å. The sheet bends by 0.3 Å across the cell."}]}, {"charge": 0, "method": "HSE06", "net_spin_μB": 1, "structure": "One Bi lies 0.69 Å outwards and 0.10 Å sideways from a site of S, with 3 Zr at 3.06 and 3.12 (×2) Å.", "largest_moments_μB": ["Bi 0.52", "Zr 0.10", "Zr 0.09"], "Bader_charges_e": ["Bi -0.43"], "one_electron_levels_in_the_gap_eV": {"HSE06": ["0.27: up, filled, 51% on Bi, 27% on S, 22% on Zr", "0.80: up, filled, 39% on Bi, 37% on S, 24% on Zr", "1.01: up, filled, 40% on Bi, 32% on S, 29% on Zr", "0.48: down, filled, 51% on Bi, 26% on S, 24% on Zr", "1.17: down, filled, 38% on Bi, 31% on Zr, 30% on S", "1.89: down, empty, 40% on Zr, 33% on Bi, 28% on S"], "r²SCAN+rVV10 with spin–orbit coupling": ["0.82: filled", "1.02 (×2): filled", "1.42: empty"]}, "nearest_atoms": ["Bi 0.00 0.00 2.02", "Zr -0.11 -2.20 -0.17", "Zr -1.96 1.00 -0.18", "Zr 1.81 1.04 -0.22", "S -1.87 3.06 1.36", "S 1.72 -3.16 1.37", "S 1.75 3.12 1.33", "S 1.75 -1.12 -1.54", "S 3.58 -0.05 1.34", "S -0.09 2.06 -1.54", "S -1.93 -3.21 1.37", "S -3.74 -0.07 1.36", "S -1.95 -1.13 -1.53"], "next_states_found": [{"higher_by_eV": {"HSE06": 0.41}, "net_spin_μB": 3, "structure": "One Bi lies 0.77 Å outwards from a site of S, with 3 Zr at 3.25 Å. The sheet bends by 0.2 Å across the cell."}]}, {"charge": -1, "method": "HSE06", "net_spin_μB": 0, "structure": "One Bi lies 0.67 Å outwards from a site of S, with 3 Zr at 2.95 Å.", "Bader_charges_e": ["Bi -0.79"], "one_electron_levels_in_the_gap_eV": {"HSE06": ["0.59: filled, 47% on Bi, 28% on S, 25% on Zr", "1.04 (×2): filled, 40% on Bi, 32% on Zr, 28% on S"], "r²SCAN+rVV10 with spin–orbit coupling": ["0.01 (×2): filled", "0.89 (×2): filled", "1.11 (×2): filled"]}, "charge_correction_eV": 0.43, "nearest_atoms": ["Bi 0.00 0.00 2.21", "Zr 0.00 -2.11 0.15", "Zr 1.83 1.06 0.15", "Zr -1.83 1.06 0.15", "S -1.82 -1.05 -1.29", "S 0.00 2.11 -1.29", "S 1.82 -1.05 -1.29", "S -1.86 3.26 1.54", "S 3.75 -0.02 1.53", "S 1.86 3.26 1.53", "S -3.75 -0.02 1.54", "S 1.89 -3.24 1.53", "S -1.89 -3.24 1.53"]}], "run_times": ["r²SCAN+rVV10 single point in our DFT code (36 atoms): 11 s on 4 vCPUs (AMD EPYC).", "r²SCAN+rVV10 rough relaxations of the search, up to eight in turn, in our DFT code, 17 runs (36 atoms): 25 to 1,384 s each on 4 vCPUs (AMD EPYC 9755).", "relaxations with a learned potential, and not DFT (36 atoms): 4 s on one shared H100.", "r²SCAN+rVV10 single point in our DFT code, 6 runs (108 atoms): 29 to 168 s each on 16 vCPUs (AMD EPYC, AMD EPYC 9755).", "r²SCAN+rVV10 relaxation in our DFT code, 9 runs (108 atoms): 138 to 512 s each on 16 vCPUs (AMD EPYC 9755, Intel Xeon 6975P-C).", "HSE06 single point in our DFT code (108 atoms): 15 s on one H200.", "HSE06 relaxation in our DFT code, 13 runs (108 atoms): 13 to 34 s each on one H100.", "HSE06 search for a lower electronic state in our DFT code, 5 runs (108 atoms): 27 to 46 s each on one H100.", "r²SCAN+rVV10 search for a lower electronic state in our DFT code, 5 runs (108 atoms): 305 to 585 s each on 16 vCPUs (AMD EPYC 9755).", "screened hybrid single point in our DFT code (108 atoms): 24 s on one H100.", "screened hybrid single point with a search for a lower electronic state in our DFT code, 4 runs (108 atoms): 45 to 104 s each on one H100.", "rev-vdW-DF2 single point in our DFT code (108 atoms): 21 s on 16 vCPUs (AMD EPYC).", "rev-vdW-DF2 relaxation with a search for a lower electronic state in our DFT code, 4 runs (108 atoms): 76 to 307 s each on 16 vCPUs (AMD EPYC 9755, Intel Xeon 6975P-C).", "r²SCAN+rVV10 spin–orbit single point in our DFT code (108 atoms): 16 s on one H200.", "r²SCAN+rVV10 spin–orbit single point with a search for a lower electronic state in our DFT code, 4 runs (108 atoms): 20 to 49 s each on one H100."]}